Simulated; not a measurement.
{"what": "The least recoil energy that knocks Br off a surface, as in sputtering and in the ion step of plasma atomic layer etching", "surface": "bare Ge(100), with buckled dimers (p(2×2)), then modified (added HBr: 2 in the cell, or 1.6 per nm²)", "kick": "It's given to the Br atom, along the outward normal.", "series": "Other records change the material, its ending, the modifier, its coverage, the kicked atoms or the angle.", "method": "Born–Oppenheimer molecular dynamics in plane-wave PAW DFT, with r²SCAN in VASP, a cutoff of 400 eV and no dipole correction. It has a shifted 2×2 mesh, Gaussian smearing of 0.08 eV, whose free energy it follows, and the PAW files Br, Ge and H.", "search": "The kicked atoms are given one common velocity, and the rest start still, at 0 K. Velocity Verlet moves them on VASP's forces, with no thermostat and a time step that keeps each move under about 0.1 Å. As bonds stretch, the electrons are solved again from spin-polarised starts, and a lower state is taken. A trial near the threshold then goes back to about where that state became the lower. The energy that it still gains is added to the outward motion of the kicked atoms and their ligands. A trial ends once the leading atom has turned back, or has come clear, with whatever it carries, by 2.5 Å more than the covalent radii's sum and at least 4 Å, or by 0.8 Å less once it's over the whole slab and pulled by under 0.2 eV/Å. One that does neither in 1.6 ps or 700 steps, or that nears the slab's next image, counts as not leaving. One that is clear counts as leaving if it has energy to spare. That is its kinetic energy along the normal, less the binding that remains and the numerical drift of the total energy, of which a hot molecule, or one with atoms that weren't kicked, is charged only its rise's share. The binding comes from the slab and the fragment calculated apart, each neutral and as it stands. Kicks are tried until one that takes it off and one that doesn't lie within 6%. That assumes that a stronger kick never does less, which can fail where the atom runs into others or can take them with it. Where that seemed likely, a weaker kick was tried too.", "limits": "This is one site and one direction, and counts only the first flight. What leaves is taken to be neutral, and the electrons stay in their lowest state that was found. Their total spin is free to change, which a real flight may be too quick for, and would then cost more. There are no vibrations, which would spread the threshold, and no spin–orbit coupling, which would lower it for a heavy open-shell atom. It isn't the ion energy at which sputtering begins, since an ion passes on only part of its energy, and that has to be turned outwards.", "check_against_measurements": "Three thresholds in r²SCAN were checked against electron-beam damage. A threshold's largest part is the energy to free an atom, which was checked by 24 elements' cohesive energies, without zero-point or spin–orbit terms. In r²SCAN those are a mean of 0.36 eV (6%) off, and the differences between elements 0.51 eV (25%), of which 94% have the right sign. The three thresholds meet the marks that were set beforehand, but those differences miss theirs, of 20%, so a comparison between elemental solids is rough. Its bonds to other elements weren't checked.", "slab": "Br₂Ge₅₆H₁₈, over 128 Å². The slab was cut from the bulk crystal, with 7 atomic layers and an H-capped back. The lowest 2 layers and their H are held. Of the surface before its modification: The p(2×2) buckling stands in for the real face's closely related c(4×2). The modified layer is the lowest, in r²SCAN+rVV10 in our DFT code, of those that learned potentials proposed after 5,331 trial structures. A plasma leaves a layer that is less ordered, and often thicker. Its lattice is r²SCAN+rVV10's, from our DFT code. Its free atoms were relaxed in r²SCAN in VASP, to a largest force of 0.03 eV/Å.", "threshold_in_r²SCAN": {"eV": 3.78, "between_eV": [3.669, 3.871], "found": "where the spare energy vanishes, by interpolation", "the_Br_leaves_just_above_it_as": "Br", "ratio_to_the_frozen_removal_energy": 1.15}, "the_kicked_atoms": {"about": "In r²SCAN, before the kick. Bonds are judged by distance, up to 1.25 times the covalent radii's sum, but none is counted between a compound's cations, and only one for an H on a non-metal. Bader's charges scatter by about 0.1 e between like atoms, and divide a bond between the host's own atoms unreliably.", "kicked_mass_Da": 79.9, "depth_of_the_Br_under_the_highest_atom_Å": 0.0, "bonds_to_the_rest_Å": {"Br–Ge": [2.34]}, "Bader_charges_e": {"the_kicked_Br": -0.46, "mean_of_the_atoms_that_hold_it": {"Ge": 0.35}}, "the_slab's_gap_on_these_k_points_eV": 0.78}, "frozen_removal_energy": {"about": "The energy to take the kicked atoms far away with every atom frozen, theirs and the slab's, as single points on the r²SCAN structure. The slab and the free atoms are each neutral, and each the lowest that a few starting spins led to. The other methods start from r²SCAN's electronic states, and only rVV10 has long-range dispersion. Nothing relaxes, so it's more than a desorption energy.", "eV": {"r²SCAN": 3.29, "r²SCAN+rVV10": 3.4, "PBEsol": 3.46, "RPBE": 2.95, "HSE06": 3.23}, "the_methods": "agree that it costs energy", "spread_eV": 0.5, "spread_%_of_r²SCAN's": 15.3, "moments_in_r²SCAN_μB": {"free Br": 1, "the slab that is left": 1.0}}, "trials_in_r²SCAN": [{"kick_eV": 3.669, "outcome": "Br comes clear, but would fall back", "after_fs": 216, "steps_calculated": 99, "highest_rise_Å": 3.08, "kinetic_energy_along_the_normal_eV": 0.19, "binding_that_remains_eV": 0.32, "spare_eV": -0.13, "gained_by_changes_of_spin_state_eV": 0.01, "drift_of_the_total_energy_%_of_the_kick": -0.1}, {"kick_eV": 3.871, "outcome": "Br leaves", "after_fs": 172, "steps_calculated": 79, "highest_rise_Å": 2.99, "kinetic_energy_along_the_normal_eV": 0.45, "binding_that_remains_eV": 0.35, "spare_eV": 0.1, "gained_by_changes_of_spin_state_eV": 0.01, "drift_of_the_total_energy_%_of_the_kick": 0.0}, {"kick_eV": 4.907, "outcome": "Br leaves", "after_fs": 109, "steps_calculated": 56, "highest_rise_Å": 2.77, "kinetic_energy_along_the_normal_eV": 1.69, "binding_that_remains_eV": 0.38, "spare_eV": 1.31, "gained_by_changes_of_spin_state_eV": 0.03, "drift_of_the_total_energy_%_of_the_kick": 0.1}], "the_slowest_flight_that_left": {"about": "In r²SCAN, after the kick of 3.871 eV. The rise, the kinetic energy and the pull are along the normal, for the centre of mass of the kicked atoms with any ligands that hung on them, less any that have broken away. Their moment is that within the PAW spheres, which hold only part of it.", "columns": ["fs", "rise_Å", "kinetic_energy_eV", "the_cell's_potential_energy_eV", "pull_back_eV_per_Å", "moment_μB"], "rows": [[18.39, 0.54, 3.13, 0.71, 1.95, 0.0], [38.19, 1.04, 2.19, 1.54, 1.74, 0.0], [62.39, 1.54, 1.42, 2.23, 1.35, 0.0], [90.99, 2.01, 0.89, 2.74, 0.85, 0.3], [128.39, 2.5, 0.59, 3.03, 0.41, 0.42]], "hardest_pull_eV_per_Å": 1.96, "at_a_rise_of_Å": 0.72, "as_Br_comes_clear": {"angle_from_the_normal_deg": 18, "kinetic_energy_of_its_sideways_motion_eV": 0.05, "kinetic_energy_of_the_slab_eV": 0.16, "largest_move_of_an_atom_of_the_slab_Å": 0.61}}, "least_energy_of_a_particle_that_could_give_the_kick": {"about": "By the kinematics of one elastic head-on collision, from the r²SCAN threshold. They hold only for one direct hit from behind the atom, as by an electron that has crossed a thin foil, and aren't thresholds for a plasma's ions.", "an_ion_eV": {"He": 20.8, "Ne": 5.88, "Ar": 4.26, "Kr": 3.79, "Xe": 4.02}, "an_electron_keV": 123.0}, "tests_of_the_method": {"The frozen removal energy in r²SCAN on a Γ-centred 3×3 mesh": {"eV": 3.29, "difference_eV": 0.0, "difference_%": 0.0}}, "structure": {"about": "In Å, with atoms counted from 0.", "cell": [[11.313, 0.0, 0.0], [0.0, 11.313, 0.0], [0.0, 0.0, 25.4]], "symbols": ["Ge", "Ge", "Ge", "Ge", "Ge", "Ge", "Ge", "Ge", "Ge", "Ge", "Ge", "Ge", "Ge", "Ge", "Ge", "Ge", "H", "H", "H", "H", "H", "H", "H", "H", "H", "H", "H", "H", "H", "H", "H", "H", "Ge", "Ge", "Ge", "Ge", "Ge", "Ge", "Ge", "Ge", "Ge", "Ge", "Ge", "Ge", "Ge", "Ge", "Ge", "Ge", "Ge", "Ge", "Ge", "Ge", "Ge", "Ge", "Ge", "Ge", "Ge", "Ge", "Ge", "Ge", "Ge", "Ge", "H", "Ge", "Ge", "Ge", "Ge", "Ge", "Ge", "Ge", "Ge", "Ge", "Ge", "Br", "H", "Br"], "positions": [[8.485, 5.657, 2.938], [0.0, 8.485, 2.938], [8.485, 0.0, 2.938], [0.0, 2.828, 2.938], [2.828, 5.657, 2.938], [5.657, 8.485, 2.938], [2.828, 0.0, 2.938], [5.657, 2.828, 2.938], [9.899, 4.243, 4.352], [1.414, 7.071, 4.352], [9.899, 9.899, 4.352], [1.414, 1.414, 4.352], [4.243, 4.243, 4.352], [7.071, 7.071, 4.352], [4.243, 9.899, 4.352], [7.071, 1.414, 4.352], [7.63, 4.815, 2.007], [9.34, 6.498, 2.007], [0.842, 9.34, 2.007], [10.472, 7.63, 2.007], [7.648, 10.459, 2.0], [9.322, 0.855, 2.0], [10.459, 1.992, 2.0], [0.855, 3.665, 2.0], [1.992, 4.802, 2.0], [3.665, 6.511, 2.0], [4.802, 7.648, 2.0], [6.511, 9.322, 2.0], [1.974, 10.472, 2.007], [3.683, 0.842, 2.007], [4.815, 1.974, 2.007], [6.498, 3.683, 2.007], [-0.034, 5.69, 5.758], [11.345, -0.029, 5.754], [1.404, 4.25, 7.078], [1.434, 9.898, 7.243], [2.854, 5.63, 8.459], [2.835, -0.011, 8.718], [4.264, 4.406, 10.06], [4.403, 9.953, 10.101], [5.238, 6.04, 11.726], [6.087, -0.384, 11.711], [2.82, -2.816, 5.757], [14.164, -8.505, 5.761], [4.258, -4.258, 7.087], [4.243, 1.435, 7.276], [5.654, -2.832, 8.498], [5.671, -8.49, 8.758], [6.912, -4.291, 10.1], [7.09, 1.265, 10.077], [7.719, -2.133, 10.894], [8.968, -9.011, 11.278], [-5.695, 0.037, 5.762], [5.695, -5.695, 5.76], [-4.26, -1.399, 7.093], [-4.239, 4.22, 7.266], [-2.858, 0.024, 8.465], [-2.843, -5.652, 8.718], [-1.466, -1.33, 10.02], [-1.367, 4.149, 10.001], [-0.553, 0.559, 11.295], [0.543, -6.211, 11.223], [-0.156, 0.138, 12.723], [-2.847, 2.845, 5.758], [8.492, -2.842, 5.762], [-1.407, 1.403, 7.081], [-1.435, 7.075, 7.254], [0.001, 2.831, 8.447], [-0.006, -2.813, 8.684], [1.321, 1.465, 9.999], [1.478, 7.025, 10.004], [2.362, 3.336, 11.202], [3.607, -3.517, 10.908], [2.871, 2.735, 13.407], [8.647, -8.613, 12.734], [-0.035, -5.603, 13.409]], "held_atoms": [0, 1, 2, 3, 4, 5, 6, 7, 8, 9, 10, 11, 12, 13, 14, 15, 16, 17, 18, 19, 20, 21, 22, 23, 24, 25, 26, 27, 28, 29, 30, 31], "kicked_atoms": [73], "direction_of_the_kick": [0, 0, 1], "moves_of_over_0.2_Å_by_the_end_of_the_trial_at_3.871_eV": {"Ge 38": [-0.12, -0.14, 0.23], "Ge 61": [0.08, -0.09, 0.21], "Ge 69": [0.13, 0.13, 0.24], "Ge 71": [0.07, -0.06, 0.61], "Br 73": [-0.3, 0.33, 2.99]}}, "run_times": ["r²SCAN relaxation in VASP (76 atoms): 362 s on 32 vCPUs (Intel Xeon).", "single point in VASP (r²SCAN), 7 runs (75 to 76 atoms): 133 to 384 s each on 32 vCPUs (AMD EPYC, Intel Xeon).", "single points of a free atom or molecule in VASP, in several spin states (r²SCAN) (1 atoms): 54 s on 16 vCPUs (AMD EPYC).", "a leg of a r²SCAN trajectory in VASP, 4 runs (76 atoms): 2,688 to 4,582 s each on 32 vCPUs (AMD EPYC, Intel Xeon).", "single points in VASP (r²SCAN, r²SCAN+rVV10, PBEsol, RPBE), 2 runs (75 to 76 atoms): 186 to 395 s each on 32 vCPUs (AMD EPYC, Intel Xeon).", "single points of a free atom or molecule in VASP, in several spin states (r²SCAN, r²SCAN+rVV10, PBEsol, RPBE) (1 atoms): 83 s on 16 vCPUs (AMD EPYC).", "r²SCAN single point in VASP, with Bader's charges by critic2 (76 atoms): 94 s on 32 vCPUs (AMD EPYC).", "single points in VASP (r²SCAN, HSE06), 2 runs (75 to 76 atoms): 978 to 1,382 s each on 32 vCPUs (AMD EPYC, Intel Xeon).", "single points of a free atom or molecule in VASP, in several spin states (r²SCAN, HSE06) (1 atoms): 62 s on 16 vCPUs (Intel Xeon)."]}